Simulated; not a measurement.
{"formula": "Ba2Ir3Sn5", "space_group": "Ibam", "property": "orbital make-up of the electronic states", "method": {"name": "r²SCAN, with Löwdin's projections of the states", "program": "our DFT code", "known_error": "In our tests on 61 crystals, our DFT code and VASP agreed within 0.05 eV on a centre and 1 point on a share nine times in ten, but another choice of orbitals often changes a share by 10 to 60% of itself, and typically moves a centre by 0.1 eV, or by 0.3 for an early metal's d and 0.7 for a metal's p."}, "notes": ["Our DFT code projects the states on free atoms' orbitals, made orthogonal by Löwdin's method, and our own script averages over energy, so counts and shares are approximate.", "A shell's centre is the mean energy of the middle 80% of its filled states, over all its element's atoms, and its marks are the means around their 10% and 90% points. Its count includes its share of the bonds, so a formally empty shell has one too.", "Energies are from the Fermi level, and states are counted down to −12 eV, or −17 for Ba 5p, Sn 5s and Sn 5p. A shell may have gaps between its marks, so its centre is a mean and needn't be a level. Weight in a distant band can pull a mark far out, and the centre too.", "Densities of states are of both spins, and are converged to about 5%, except beside narrow peaks and in dips. Those at the Fermi level are averaged over about 0.1 eV, so beside a steep edge they take in its tail.", "The rest of the states lies in shells that aren't named, such as most elements' outer s, or in no orbital, as between the atoms. Most metals' empty p shells aren't projected on, so their neighbours' counts and shares take in part of that weight.", "The empty d shell of Ba is projected on for the shares, and not for the counts.", "The d shell of Ba is wide enough to take in part of the neighbours' states, so its weight at the Fermi level can be too high.", "These states are calculated without spin–orbit coupling, which would split Ba 5p, Ir 5d and Sn 5p."], "values": {"filled_shells": {"Ba 5p": {"electrons_per_atom": 6.0, "centre_eV": -13.31, "lower_mark_eV": -13.5, "upper_mark_eV": -12.1}, "Ir 5d": {"electrons_per_atom": 8.3, "centre_eV": -2.34, "lower_mark_eV": -4.1, "upper_mark_eV": -1.0}, "Sn 5s": {"electrons_per_atom": 1.5, "centre_eV": -7.52, "lower_mark_eV": -9.7, "upper_mark_eV": -2.9}, "Sn 5p": {"electrons_per_atom": 2.8, "centre_eV": -3.09, "lower_mark_eV": -7.4, "upper_mark_eV": -0.6}}, "states_at_the_fermi_level_per_eV_per_atom": 0.46, "mean_states_per_eV_per_atom_in_ranges_from_the_fermi_level": {"−1.5 to 0 eV": 0.65, "−0.3 to 0 eV": 0.51, "0 to 0.3 eV": 0.55, "0 to 1.5 eV": 0.38}, "shares_at_the_fermi_level_percent": {"Sn 5p": 37, "Ir 5d": 33, "Ba 5d": 18, "Sn 5s": 4, "the rest": 7}, "states_at_the_fermi_level_per_eV_per_atom_of_its_element": {"Ba 5d": 0.42, "Ir 5d": 0.51, "Sn 5s": 0.039, "Sn 5p": 0.34}}, "structure": {"cell": {"a": 11.171, "b": 13.365, "c": 6.528}, "sites": [["Ba", "8j", 0.2344, 0.3622, 0], ["Ir", "4a", 0, 0, 0.25], ["Ir", "8j", 0.1092, 0.6345, 0], ["Sn", "4b", 0.5, 0, 0.25], ["Sn", "8g", 0, 0.2343, 0.25], ["Sn", "8j", 0.157, 0.094, 0]], "relaxed_in": "r²SCAN", "starting_structure": "a calculated one from the Alexandria database"}, "ground_state": {"method": "r²SCAN", "program": "our DFT code", "energy_above_hull_meV_per_atom": 45, "magnetic_order": "none"}, "notes_on_the_results": {"notes": ["Within 1.5 eV of the Fermi level the density of states, per eV and atom and averaged over about 0.1 eV, is highest (0.97) at −1.35 eV. Within 1.5 eV of the Fermi level it is lowest (0.16) at +0.95 eV."]}, "run_times": {"this_property": ["Our DFT code, r²SCAN single point with density of states, 2 runs (20 atoms, 7×7×7 k-mesh, 12×12×12 k-mesh for the density of states): 2.6 to 2.8 min each on 16 vCPUs (AMD EPYC).", "Of these, the runs added for the analysis of the shells (methods run: r²SCAN) used 41 vCPU-minutes.", "Of these, the runs added for the analysis of the Fermi level (methods run: r²SCAN) used 45 vCPU-minutes.", "A calculation may also rest on runs that weren't added for it."]}}